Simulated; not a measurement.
{"formula": "Ta4WRh", "space_group": "P4/mmm", "property": "electric field gradients and quadrupole couplings", "method": {"name": "r²SCAN", "program": "dft", "known_error": "In our tests on 74 crystals, 83 quadrupole couplings of various elements lay typically 10% from the measured ones, and within 25% four times in five, though small ones can be far off."}, "notes": ["The gradients are for atoms at rest. Vzz is the tensor's principal value of largest size. A coupling is the size of eQVzz/h, for the isotope's tabulated quadrupole moment Q (Stone, IAEA, INDC(NDS)-0833, 2021). A site's number counts its element's sites in the structure's order.", "Spin–orbit coupling is left out, which can move the gradients at and beside Ta and W. In our tests it moved some heavy elements' by next to nothing, and Bi's in Bi₂Se₃ by over half.", "We haven't compared a gradient at W with measurement, so the known error doesn't cover it."], "caution": "Some of these results are doubtful; see the notes after them.", "values": {"sites": {"Ta1": {"Vzz_1e21_V_per_m2": 3.39, "asymmetry": 0.0, "Vzz_axis": "along c", "isotope": "181Ta", "quadrupole_coupling_size_MHz": 260, "highest_NQR_line_MHz": 55.7}, "Ta2": {"Vzz_1e21_V_per_m2": 8.96, "asymmetry": 0.0, "Vzz_axis": "along c", "isotope": "181Ta", "quadrupole_coupling_size_MHz": 687, "highest_NQR_line_MHz": 147}, "W": {"Vzz_1e21_V_per_m2": 0.9, "asymmetry": 0.0}, "Rh": {"Vzz_1e21_V_per_m2": -9.8, "asymmetry": 0.0}}}, "structure": {"cell": {"a": 3.225, "c": 9.739}, "sites": [["Ta", "2g", 0, 0, 0.3384], ["Ta", "2h", 0.5, 0.5, 0.1641], ["W", "1a", 0, 0, 0], ["Rh", "1d", 0.5, 0.5, 0.5]], "relaxed_in": "r²SCAN", "starting_structure": "a calculated one from the Alexandria database"}, "ground_state": {"method": "r²SCAN", "program": "dft", "energy_above_hull_meV_per_atom": 39, "magnetic_order": "none"}, "notes_on_the_results": {"notes": ["By Löwdin's projections, Ta1's d orbitals hold 3.98 electrons, and dxy + dx²−y² − (dxz + dyz)/2 − dz² is −0.02, with z along the axis of Vzz; Ta2's d orbitals hold 4.12 electrons, and dxy + dx²−y² − (dxz + dyz)/2 − dz² is −0.03, with z along the axis of Vzz. These counts move charge from anions to cations, so they compare only between sites with like neighbours, and to about 0.03 electron. A positive imbalance makes Vzz more positive, but uneven p orbitals, which aren't counted, often outweigh it.", "At W and Rh, a coarser mesh of k-points may change the gradient by up to a quarter, or by 0.04 × 10²¹ V/m² where it is small."]}, "run_times": {"this_property": ["r²SCAN single point with electric field gradients (6 atoms, 3,888 k-points): 11 s on 16 vCPUs (AMD EPYC).", "r²SCAN single point with electric field gradients (6 atoms, 1,800 k-points): 16 s on 4 vCPUs (AMD EPYC).", "r²SCAN single point (6 atoms, 864 k-points): 13 s on 4 vCPUs (AMD EPYC).", "Together these used 4.9 vCPU-minutes."]}}